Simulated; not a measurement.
{"material": "amorphous In₇₃Ga₁₈Zn₉ oxide", "family": "amorphous oxide semiconductors", "design": {"base": "In", "second": "Ga", "second_percent": 18, "third": "Zn", "third_percent": 9, "fourth": null, "fourth_percent": 0}, "nominal_atomic_percent": {"Ga": 7.33, "In": 29.74, "O": 59.27, "Zn": 3.67}, "method": "The learned potential PET-MAD-S 1.6 cooled 6 melts of about 98 atoms (starting temperature 3000 to 3500 K) at 67 to 220 K/ps, with its pressure corrected to DFT's, to 45% of their starting temperature, and then to 300 K in a few ps. r²SCAN+rVV10 then relaxed each glass's atoms and volume at 0 K. Springs kept the hot anions from pairing. So fast a quench leaves more disorder than a real glass has, and the composition may really crystallise or unmix. VASP then calculated the cells in r²SCAN+rVV10 at one k-point, without spin. A cell counts as relaxed if no force is over 0.15 eV/Å. A learned potential proposes how the ions follow a strain or a field, and directions in which it slides are pinned. That can leave one cell's modulus a fifth too high. The moduli are Voigt's averages, an upper bound. Neighbours are counted within 1.32 times the cation's usual distance to its three nearest anions, and their means are over the cations. The mean bond length averages each kind of bond's median. The formation energy is from the elements' crystals and molecules, whose runs had their own cutoff and k-meshes, with no correction. The electrons' responses are plain r²SCAN's. ε∞ is from our DFT code, by perturbation theory on a 3×3×3 mesh, with the cells as VASP had relaxed them. The ions' part of κ is VASP's, with Born charges from a finite field at one k-point. The spectrum is VASP's, of independent electrons on a 3×3×3 mesh, with the empty bands raised by HSE06's shift. Tauc's line is fitted where α is 30,000 to 200,000 per cm, and no gap is given where it ends well below the cells' lowest transitions. The index is at 633 nm, from our DFT code's ε∞, with that spectrum's dispersion.", "check_against_measurements": {"summary": "Against measurements on dense films and bulk glasses of oxides and oxynitrides, this method's mean error, and its root-mean-square error in a change, were: density 1% low and 5% (45 cases); Young's modulus 18% low and 21% (29 cases); index 1% high and 3% (34 cases); dielectric constant κ 3% low and 37% (76 cases); Tauc gap 13% low and 23% (31 cases, and 1 with no value). Over amorphous materials of all sorts, they were 1% high and 2% for 50 bond lengths, and 1% high and 13% for 53 coordination numbers. No formation energy or thermal conductivity was compared. Those cases had ε∞ from VASP's finite field at one k-point, so the index and κ with our DFT code's ε∞ haven't been compared with measurements.", "properties": {"density": {"bar": "met", "least_change_taken_as_resolved": "12%"}, "Young's modulus": {"bar": "missed, with an error in a change of 21% (23% among films), against a bar of 11% and 64% for predicting no change", "least_change_taken_as_resolved": "26%"}, "refractive index": {"bar": "missed, with an error in a change of 4.1% among films, against a bar of 3.5% and 19% for predicting no change", "least_change_taken_as_resolved": "7%"}, "dielectric constant κ": {"bar": "missed, with an error in a change of 37% (45% among films), against a bar of 15% and 90% for predicting no change", "least_change_taken_as_resolved": "57%"}, "mean bond length": {"bar": "missed, with an error in a change of 2.7% among films, against a bar of 2% and 22% for predicting no change", "least_change_taken_as_resolved": "4%"}, "mean coordination number": {"bar": "missed, with an error in a change of 13% (15% among films), against a bar of 10% and 69% for predicting no change", "least_change_taken_as_resolved": "17%"}}}, "density_g_per_cm3": {"mean": 6.546, "standard_error": 0.054, "cells": 6}, "youngs_modulus_gpa": {"mean": 117.194, "standard_error": 4.956, "cells": 6}, "refractive_index": {"mean": 2.159, "standard_error": 0.005, "cells": 4}, "static_dielectric_constant": {"mean": 14.48, "standard_error": 0.161, "cells": 4}, "mean_coordination": {"mean": 5.35, "standard_error": 0.048, "cells": 6}, "mean_bond_length_angstrom": {"mean": 2.11, "standard_error": 0.004, "cells": 6}, "formation_energy_ev_per_atom": {"mean": -1.806, "standard_error": 0.007, "cells": 6}, "reuss_lower_bound_on_youngs_modulus_gpa": 107.346, "neighbours": {"Ga": {"O": {"number": 4.488, "median_distance_angstrom": 1.892}}, "In": {"O": {"number": 5.674, "median_distance_angstrom": 2.163}}, "O": {"Ga": {"number": 0.553, "median_distance_angstrom": 1.892}, "In": {"number": 2.845, "median_distance_angstrom": 2.163}, "Zn": {"number": 0.281, "median_distance_angstrom": 2.006}}, "Zn": {"O": {"number": 4.455, "median_distance_angstrom": 2.006}}}, "notes_on_the_results": {"remarks": ["2 of the 6 melts showed Bragg peaks at first, and ended amorphous only when cooled again, faster.", "HSE06's highest filled and lowest empty levels at Γ, which may be a defect's, lie 2.03, 2.30, 2.20, 2.15 eV apart in the cells. It puts the six levels on each side of the gap 1.11 eV further apart, on average, than r²SCAN does.", "No Tauc gap is given, since the fitted line ends below the cells' lowest transitions.", "The cells' own indices are 2.155, 2.154, 2.175, 2.152, and those cells' mean density is 6.564 g/cm³."]}, "run_times": ["r²SCAN response to a field in our DFT code, 4 runs (98 to 101 atoms): 25 to 35 s each on one H100."]}